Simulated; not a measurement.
{"formula": "Y6RhSb2", "space_group": "P-62m", "property": "Bader charges", "method": {"name": "r²SCAN+rVV10, with Bader's analysis of the density", "program": "our DFT code", "known_error": "In our tests on over 100 crystals, our DFT code's and VASP's mean charges of an element differed by 0.01 e in the median, and by about 0.3 e at most, in perchlorates, where our DFT code's match a calculation with all the electrons."}, "notes": ["Sites are numbered by element in the order of the structure's list, and are given only where an element's atoms differ by 0.05 e or more.", "A Bader charge is not an oxidation state: in a salt it's usually smaller, and in an alloy it also counts how the atoms share the space.", "Our own script averages the atoms' charges, and gives any maximum of the density on a bond between two like atoms of a non-metal or metalloid to those atoms.", "Electrons between the atoms, as in an electride, count as an atom's unless the density has a maximum there.", "The values leave out spin–orbit coupling.", "The remaining notes are on the crystal's structure and ground state.", "r²SCAN+rVV10 can give a metal moments that are too large, or that the real one lacks, and can choose the wrong order."], "values": {"mean_charges_e": {"Y": 1.29, "Rh": -3.3, "Sb": -2.21}, "charges_of_unlike_sites_e": {"Y1": 1.32, "Y2": 1.26}, "mean_basin_volumes_Å3": {"Y": 19.8, "Rh": 40.1, "Sb": 42.2}}, "structure": {"cell": {"a": 8.263, "c": 4.118}, "sites": [["Y", "3f", 0.403, 0, 0], ["Y", "3g", 0.7587, 0, 0.5], ["Rh", "1a", 0, 0, 0], ["Sb", "2d", "1/3", "2/3", 0.5]], "relaxed_in": "r²SCAN+rVV10", "starting_structure": "a calculated one from the Open Quantum Materials Database"}, "ground_state": {"method": "r²SCAN+rVV10", "program": "our DFT code", "energy_above_hull_meV_per_atom": 9, "magnetic_order": "ferromagnetic"}, "run_times": {"this_property": ["Our DFT code, r²SCAN+rVV10 single point with Bader charges, 2 runs (9 atoms, 432 k-points, spin-polarised): 46 to 87 s each on 16 vCPUs (AMD EPYC)."]}}